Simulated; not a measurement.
{"formula": "SrSi7P10", "space_group": "P1", "property": "band gap under pressure", "method": {"name": "r²SCAN, from cells of slightly less and more volume with the shape and atoms relaxed, at 0 K", "program": "dft", "known_error": "In our tests of r²SCAN on nine mostly stiff crystals without moments, the gap's dE/d ln V was on average 1.0 eV from the measured one and its dE/dP 7 meV per GPa, though a soft crystal's error per GPa can be many times that."}, "structure": {"cell": {"a": 6.185, "b": 8.095, "c": 8.193, "alpha": 106.77, "beta": 99.14, "gamma": 105.19}, "sites": [["Sr", "1a", -0.0001, 0.0031, 0.0009], ["Si", "1a", 0.0431, 0.8233, 0.4481], ["Si", "1a", 0.2342, 0.5837, 0.0865], ["Si", "1a", 0.4197, 0.2963, 0.7406], ["Si", "1a", 0.4875, 0.6384, 0.5226], ["Si", "1a", 0.5702, 0.0096, 0.363], ["Si", "1a", 0.6662, 0.3803, 0.1713], ["Si", "1a", 0.9501, 0.4617, 0.6196], ["P", "1a", 0.1027, 0.3513, 0.8182], ["P", "1a", 0.2136, 0.7252, 0.6468], ["P", "1a", 0.28, 0.092, 0.4569], ["P", "1a", 0.3508, 0.4269, 0.2509], ["P", "1a", 0.443, 0.8462, 0.081], ["P", "1a", 0.5452, 0.1608, 0.9139], ["P", "1a", 0.6722, 0.5546, 0.7285], ["P", "1a", 0.7579, 0.9046, 0.5586], ["P", "1a", 0.8392, 0.2518, 0.3473], ["P", "1a", 0.9161, 0.6389, 0.1644]], "relaxed_in": "r²SCAN", "starting_structure": "a calculated one from the Open Quantum Materials Database"}, "values": {"gap_slope_with_pressure_meV_per_GPa": -56.3, "gap_slope_with_log_volume_eV": 3.27, "least_direct_gap_slope_with_log_volume_eV": 3.49, "hydrostatic_bulk_modulus_GPa": 58.1}, "ground_state": {"method": "r²SCAN", "program": "dft", "energy_above_hull_meV_per_atom": 0, "band_gap_eV": 1.0, "magnetic_order": "none"}, "notes_on_the_results": {"notes": ["With 2% less and more volume (steps of 0.02 in ln V), and the shape and atoms relaxed, the pressure changes by +1.21 and −1.12 GPa, which is a bulk modulus of 58.1 GPa. Each 1% of volume changes a by 0.28%, b by 0.34% and c by 0.38%, and the angles too.", "The r²SCAN gap changes by −67 meV when squeezed and by +64 meV when stretched, so dE/d ln V is 3.27 eV and dE/dP is −56.3 meV per GPa.", "The least direct gap changes by −71 meV when squeezed and by +69 meV when stretched, so its dE/d ln V is 3.49 eV and its dE/dP is −60.2 meV per GPa.", "The remaining notes are on the crystal's structure and ground state.", "At its size, the gap in r²SCAN is typically 20 to 40% too narrow, by our tests, and can be under half the real one."]}, "run_times": {"this_property": ["r²SCAN relaxation in a fixed cell, 9 runs (18 atoms, 120 k-points): from 21 s (3 steps) to 49 s (6 steps) on 16 vCPUs (AMD EPYC), summing to 5.2 min.", "r²SCAN single point with band energies, 3 runs (18 atoms, bands at 77 k-points): from 14 s (36 k-points) to 22 s (80 k-points) on 16 vCPUs (AMD EPYC), summing to 51 s.", "Together these used 97 vCPU-minutes."]}}